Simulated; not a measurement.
{"material": "Fd-3m YPt₂(111) on Pmmn Ag₃Sn(100)", "family": "joints between two conductors", "design": {"substrate": "Ag3Sn", "film": "YPt2", "fit": 1}, "method": "One abrupt interface between two stoichiometric slabs in vacuum, at 0 K, with the film strained to the substrate. Indices are on the axes of each space group's standard setting. Each crystal was relaxed beforehand in r²SCAN+rVV10 in VASP. The learned potential PET-MAD ranked its faces and endings, and with D3 chose the arrangement, and but for magnetic metals and some other magnets set the film's thinning and inner displacements and each slab's far face, which DFT holds as they are. r²SCAN+rVV10 in our DFT code (PAW, 480 eV, dipole correction) relaxed up to 6 Å on each side of the interface, and the same atoms of each slab alone, for up to three pairs of endings. The values are those of the pair with the highest work of separation less the cost of its two cuts, which is the potential's less what the bare slabs gain in DFT.", "check_against_measurements": {"summary": "The works were compared with published values for 30 pairs. The 6 pairs of solid elements, whose values rest on estimated surface energies, were 0.27 J/m² off (root mean square), but the 24 of a metal on a carbide, nitride or boride, mostly measured as liquid drops and then raised by 28% (the median by which the solid metals' calculated surface energies exceed their liquids' measured surface tensions), were 1.3 J/m² too high on average, and their differences hardly beat predicting none (1.15 against 1.26 J/m²). The work functions of 41 faces, nearly all of elements, were 0.31 eV off, and 0.11 eV too low on average. Works between other compounds, and the distance, are unchecked. About a fifth of the library was added after this comparison: most of its magnets, ordered alloys and semimetals, every crystal of over 24 atoms, and those with Pr, Nd or a noble gas.", "properties": {"work of separation": {"bar": "missed, with an error in a change of 1.18 J/m², against a bar of 0.45 and 1.44 for predicting no change", "least_change_taken_as_resolved": "1.45 J/m²"}, "contact potential": {"bar": "missed, with an error in a change of 0.41 eV, against a bar of 0.30 and 0.82 for predicting no change", "least_change_taken_as_resolved": "0.45 eV"}}}, "warnings": ["Nothing tests how far the two crystals would react in time, or whether this interface could be grown. Other faces, endings or oxygen contents can give very different values."], "substrate": {"formula": "Ag3Sn", "space_group": "Pmmn", "lattice_lengths_A": [4.764, 6.022, 5.165], "face": "(100)", "cells_in_the_ending": 1, "outer_planes_before_relaxing": "Ag₃Sn, Ag₃Sn at 2.4 Å", "on_the_relaxed_bare_face": "each element's outermost atom lies at a depth of 0.0 Å for Sn and 0.2 Å for Ag", "bare_work_function_eV": 4.61}, "film": {"formula": "YPt2", "space_group": "Fd-3m", "lattice_lengths_A": [7.633, 7.633, 7.633], "face": "(111)", "cells_in_the_ending": 1, "outer_planes_before_relaxing": "Pt₃, Y at 1.7 Å, Pt at 2.2 Å, Y at 2.8 Å", "on_the_relaxed_bare_face": "each element's outermost atom lies at a depth of 0.0 Å for Pt and 1.3 Å for Y", "note": "The lattice lengths are the unstrained crystal's, and the bare levels the strained film's.", "bare_work_function_eV": 5.03}, "fit": "4 cells of YPt₂(111) on 3 of Ag₃Sn(100), with [10-1] along [001], in 93.3 Å² and 132 atoms; the film is strained by −3.4% and −4.3% in the plane and +3.1% along its normal", "values": {"work_of_separation_J_per_m2": 2.31, "shortest_distance_across_A": 2.7, "contact_potential_eV": 0.42}, "standard_errors": {}, "definitions": {"work_of_separation_J_per_m2": "The energy to part the interface into two relaxed slabs, with the film still strained.", "shortest_distance_across_A": "The shortest distance between an atom of the substrate and one of the film.", "contact_potential_eV": "The film's work function less the substrate's, on the bare faces that join."}, "search": ["the learned potential PET-MAD, with D3's dispersion, relaxed 30 placings of 3 pairs of endings, and has a work of separation of 2.65 J/m² for this one", "Ag₃Sn ends, before relaxing and in one cell of its face, in Ag₃Sn, Ag₃Sn at 2.4 Å", "YPt₂ ends, before relaxing and in one cell of its face, in Pt₃, Y at 1.7 Å, Pt at 2.2 Å, Y at 2.8 Å"], "other_endings": ["in the same DFT with YPt₂ ending in Y, Pt at 0.6 Å, Y at 1.1 Å, Pt₃ at 2.8 Å, which ranks 0.11 J/m² behind: contact potential −0.99 eV and work of separation 2.23 J/m², with a bare work function of 3.62 eV for YPt₂ and Pt–Sn nearest across (its joined cell's furthest atom, of Ag, moved 0.81 Å)", "in the same DFT with YPt₂ ending in Y, Pt₃ at 1.7 Å, which ranks 0.56 J/m² behind: contact potential −2.00 eV and work of separation 1.70 J/m², with a bare work function of 2.61 eV for YPt₂ and Pt–Sn nearest across (its joined cell's furthest atom, of Ag, moved 1.75 Å; less sure, for a rearranged joined cell and the start of a reaction or of mixing)"], "bonding": "shortest distance across 2.70 Å (Pt–Sn, the film's atom first); contacts within 1.17 times their covalent radii and 0.7 Å of both atoms' shortest: Pt–Sn 10.7 per nm² at 2.70–3.20 Å, Pt–Ag 35.4 per nm² at 2.80–3.28 Å, Y–Ag 3.2 per nm² at 3.23–3.24 Å, Y–Sn 1.1 per nm² at 3.28 Å", "structure": {"cell_A": [[5.165, 0.0, 0.0], [0.0, 18.065, 0.0], [0.0, 0.0, 38.4]], "symbols": "Ag Ag Ag Sn Ag Ag Ag Sn Ag Ag Ag Sn Ag Ag Ag Sn Ag Ag Ag Sn Ag Ag Ag Sn Ag Ag Ag Sn Ag Ag Ag Sn Ag Ag Ag Sn Ag Ag Ag Sn Ag Ag Ag Sn Ag Ag Ag Sn Ag Ag Ag Sn Ag Ag Ag Sn Ag Ag Ag Sn Y Pt Y Pt Pt Pt Y Pt Y Pt Pt Pt Y Pt Y Pt Pt Pt Y Pt Y Pt Pt Pt Y Pt Y Pt Pt Pt Y Pt Y Pt Pt Pt Y Pt Y Pt Pt Pt Y Pt Y Pt Pt Pt Y Pt Y Pt Pt Pt Y Pt Y Pt Pt Pt Y Pt Y Pt Pt Pt Y Pt Y Pt Pt Pt", "substrate_atoms": 60, "positions_from_the_learned_potential_A": [[0.9, 3.01, 7.49], [3.45, 4.54, 7.51], [3.45, 1.49, 7.51], [0.9, 0.0, 7.25], [4.31, 0.0, 9.86], [1.71, 4.56, 9.85], [1.71, 1.46, 9.85], [4.27, 3.01, 9.87], [0.89, 3.01, 12.26], [3.42, 4.52, 12.26], [3.42, 1.51, 12.26], [0.87, 0.0, 12.26], [4.25, 18.03, 14.66], [1.7, 4.48, 14.64], [1.69, 1.53, 14.65], [4.31, 3.01, 14.61], [0.87, 3.0, 17.37], [3.44, 4.45, 16.89], [3.44, 1.54, 16.88], [0.86, 18.05, 16.99], [0.9, 9.03, 7.49], [3.45, 10.56, 7.51], [3.45, 7.51, 7.51], [0.9, 6.02, 7.25], [4.31, 6.02, 9.86], [1.71, 10.58, 9.85], [1.71, 7.48, 9.85], [4.27, 9.03, 9.87], [0.89, 9.03, 12.26], [3.42, 10.54, 12.26], [3.42, 7.53, 12.26], [0.87, 6.02, 12.26], [4.23, 6.05, 14.65], [1.72, 10.58, 14.63], [1.75, 7.53, 14.66], [4.27, 9.0, 14.63], [0.86, 9.11, 16.88], [3.46, 10.53, 16.88], [3.42, 7.6, 17.29], [0.86, 6.0, 16.97], [0.9, 15.05, 7.49], [3.45, 16.58, 7.51], [3.45, 13.53, 7.51], [0.9, 12.05, 7.25], [4.31, 12.04, 9.86], [1.71, 16.6, 9.85], [1.71, 13.51, 9.85], [4.27, 15.06, 9.87], [0.89, 15.05, 12.26], [3.42, 16.56, 12.26], [3.42, 13.55, 12.26], [0.87, 12.04, 12.26], [4.32, 12.04, 14.63], [1.75, 16.59, 14.65], [1.72, 13.49, 14.63], [4.24, 15.07, 14.62], [0.84, 15.0, 16.83], [3.41, 16.47, 17.3], [3.48, 13.54, 16.89], [0.93, 12.06, 17.44], [0.85, 12.08, 31.15], [0.85, 9.05, 30.62], [3.44, 10.56, 29.83], [4.73, 8.31, 28.28], [2.14, 8.3, 28.28], [0.86, 10.56, 28.29], [3.44, 10.56, 26.58], [0.85, 12.06, 26.03], [0.85, 9.05, 25.41], [4.86, 11.21, 23.72], [2.27, 11.38, 23.86], [3.41, 9.04, 23.8], [0.85, 8.99, 22.09], [3.39, 10.54, 21.58], [0.86, 12.02, 20.72], [2.14, 9.76, 19.33], [4.74, 9.73, 19.41], [3.48, 12.01, 19.32], [3.44, 7.56, 31.15], [3.43, 4.53, 30.62], [0.85, 6.04, 29.83], [2.14, 3.79, 28.28], [4.72, 3.78, 28.28], [3.44, 6.04, 28.29], [0.85, 6.04, 26.58], [3.43, 7.54, 26.03], [3.44, 4.53, 25.41], [2.02, 6.82, 23.85], [4.6, 6.73, 23.69], [0.82, 4.51, 23.76], [3.43, 4.51, 22.09], [0.88, 6.04, 21.53], [3.43, 7.48, 20.59], [4.72, 5.22, 19.29], [2.16, 5.22, 19.28], [0.86, 7.51, 19.2], [0.85, 3.05, 31.15], [0.85, 0.01, 30.62], [3.44, 1.52, 29.83], [4.73, 17.34, 28.28], [2.14, 17.33, 28.28], [0.86, 1.53, 28.29], [3.44, 1.53, 26.58], [0.85, 3.02, 26.03], [0.85, 0.01, 25.41], [4.87, 2.18, 23.71], [2.28, 2.35, 23.85], [3.41, 0.01, 23.82], [0.84, 18.03, 22.07], [3.4, 1.45, 21.57], [0.85, 2.98, 20.66], [2.12, 0.75, 19.3], [4.7, 0.71, 19.31], [3.44, 2.99, 19.38], [3.44, 16.6, 31.15], [3.43, 13.56, 30.62], [0.85, 15.07, 29.83], [2.14, 12.82, 28.28], [4.72, 12.81, 28.28], [3.44, 15.07, 28.29], [0.85, 15.07, 26.58], [3.43, 16.57, 26.03], [3.44, 13.56, 25.41], [2.05, 15.85, 23.86], [4.63, 15.78, 23.71], [0.82, 13.55, 23.77], [3.43, 13.56, 22.1], [0.9, 15.08, 21.55], [3.4, 16.54, 20.58], [4.63, 14.3, 19.41], [2.05, 14.18, 19.25], [0.85, 16.51, 19.23]], "relaxed_positions_A": [[0.9, 3.01, 7.49], [3.45, 4.54, 7.51], [3.45, 1.49, 7.51], [0.9, 0.0, 7.25], [4.31, 0.0, 9.86], [1.71, 4.56, 9.85], [1.71, 1.46, 9.85], [4.27, 3.01, 9.87], [0.89, 3.01, 12.26], [3.42, 4.52, 12.26], [3.42, 1.51, 12.26], [0.87, 0.0, 12.26], [4.27, 18.04, 14.67], [1.71, 4.5, 14.64], [1.71, 1.53, 14.68], [4.3, 3.02, 14.63], [0.9, 2.99, 17.47], [3.44, 4.46, 16.92], [3.47, 1.54, 16.92], [0.86, 18.06, 17.02], [0.9, 9.03, 7.49], [3.45, 10.56, 7.51], [3.45, 7.51, 7.51], [0.9, 6.02, 7.25], [4.31, 6.02, 9.86], [1.71, 10.58, 9.85], [1.71, 7.48, 9.85], [4.27, 9.03, 9.87], [0.89, 9.03, 12.26], [3.42, 10.54, 12.26], [3.42, 7.53, 12.26], [0.87, 6.02, 12.26], [4.25, 6.05, 14.66], [1.7, 10.58, 14.66], [1.75, 7.52, 14.66], [4.27, 9.01, 14.64], [0.86, 9.08, 16.92], [3.46, 10.52, 16.92], [3.43, 7.59, 17.39], [0.87, 5.99, 17.0], [0.9, 15.05, 7.49], [3.45, 16.58, 7.51], [3.45, 13.53, 7.51], [0.9, 12.05, 7.25], [4.31, 12.04, 9.86], [1.71, 16.6, 9.85], [1.71, 13.51, 9.85], [4.27, 15.06, 9.87], [0.89, 15.05, 12.26], [3.42, 16.56, 12.26], [3.42, 13.55, 12.26], [0.87, 12.04, 12.26], [4.28, 12.03, 14.64], [1.76, 16.61, 14.66], [1.69, 13.48, 14.66], [4.23, 15.06, 14.63], [0.83, 15.04, 16.85], [3.41, 16.48, 17.42], [3.49, 13.54, 16.91], [0.94, 12.06, 17.49], [0.86, 12.09, 31.21], [0.85, 9.05, 30.68], [3.44, 10.56, 29.89], [4.73, 8.31, 28.35], [2.14, 8.3, 28.35], [0.86, 10.56, 28.35], [3.44, 10.56, 26.65], [0.85, 12.06, 26.09], [0.86, 9.05, 25.47], [4.91, 11.16, 23.75], [2.32, 11.43, 23.93], [3.37, 9.04, 23.84], [0.86, 8.99, 22.13], [3.39, 10.55, 21.61], [0.84, 12.01, 20.77], [2.11, 9.81, 19.36], [4.72, 9.69, 19.45], [3.53, 12.01, 19.36], [3.44, 7.57, 31.21], [3.43, 4.54, 30.68], [0.86, 6.05, 29.89], [2.14, 3.8, 28.35], [4.72, 3.79, 28.35], [3.44, 6.05, 28.35], [0.85, 6.05, 26.65], [3.44, 7.55, 26.09], [3.44, 4.54, 25.47], [1.99, 6.82, 23.92], [4.56, 6.74, 23.7], [0.79, 4.52, 23.8], [3.42, 4.51, 22.13], [0.88, 6.04, 21.55], [3.44, 7.47, 20.63], [4.72, 5.23, 19.32], [2.15, 5.18, 19.33], [0.91, 7.51, 19.23], [0.86, 3.05, 31.21], [0.85, 0.02, 30.68], [3.44, 1.53, 29.89], [4.73, 17.35, 28.35], [2.14, 17.34, 28.35], [0.86, 1.53, 28.35], [3.44, 1.53, 26.65], [0.85, 3.03, 26.09], [0.86, 0.02, 25.47], [4.9, 2.14, 23.73], [2.31, 2.4, 23.9], [3.37, 0.02, 23.87], [0.84, 18.03, 22.11], [3.38, 1.44, 21.6], [0.85, 2.98, 20.7], [2.14, 0.76, 19.3], [4.72, 0.69, 19.37], [3.48, 2.99, 19.43], [3.44, 16.6, 31.21], [3.43, 13.57, 30.68], [0.86, 15.08, 29.89], [2.14, 12.83, 28.35], [4.72, 12.82, 28.35], [3.44, 15.08, 28.35], [0.85, 15.08, 26.65], [3.44, 16.58, 26.09], [3.44, 13.57, 25.47], [2.01, 15.84, 23.93], [4.59, 15.79, 23.7], [0.78, 13.54, 23.8], [3.41, 13.57, 22.12], [0.92, 15.07, 21.56], [3.4, 16.56, 20.66], [4.53, 14.37, 19.46], [1.95, 14.09, 19.24], [0.89, 16.49, 19.26]], "largest_force_eV_per_A": 0.038}, "run_times": ["structure search with the learned potential PET-MAD and D3 (132 atoms): 218 s on 16 vCPUs (AMD EPYC).", "r²SCAN+rVV10 relaxation of a slab in our DFT code, 6 runs (60 to 132 atoms): 78 to 901 s each on 16 vCPUs (AMD EPYC).", "r²SCAN+rVV10 single point of a slab in our DFT code, 6 runs (60 to 132 atoms): 63 to 875 s each on 16 vCPUs (AMD EPYC, Intel Xeon).", "r²SCAN+rVV10 relaxation of a slab in our DFT code (72 atoms): 524 s on 16 vCPUs (AMD EPYC).", "r²SCAN+rVV10 single point of a slab in our DFT code (72 atoms): 365 s on 16 vCPUs (AMD EPYC)."]}